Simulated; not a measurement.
{"formula": "KPdScCl6", "space_group": "P312", "property": "refractive index and optical absorption", "method": {"name": "r²SCAN+rVV10 by independent particles, moved to HSE06's gap, without excitons, local fields, phonons or spin–orbit coupling", "program": "dft", "known_error": "We have no test on magnets, and in our tests on 54 other crystals with direct gaps over 1.2 eV, it missed the refractive index measured below the gap by 3% on average."}, "notes": ["In a magnet one shift for all transitions is crude, and those within an ion's own shell, which colour many such crystals, are missing.", "The onsets share the error of HSE06's gap. In our one test on a magnet of a 4d or 5d metal HSE06's gap was about 2 eV wider than the measured one, and in 44 magnetic insulators of 3d metals it missed by 0.7 eV on average.", "The remaining notes are on the crystal's structure and ground state.", "Without a U, the gap in r²SCAN+rVV10 of a compound with moments on an open d shell can be several times too narrow.", "r²SCAN+rVV10 can choose the wrong magnetic order, or give one to a crystal that really has none."], "structure": {"cell": {"a": 6.459, "c": 6.796}, "sites": [["K", "1a", 0, 0, 0], ["Pd", "1d", "1/3", "2/3", 0.5], ["Sc", "1f", "2/3", "1/3", 0.5], ["Cl", "6l", 0.3676, 0.0037, 0.7112]], "relaxed_in": "r²SCAN+rVV10", "starting_structure": "a calculated one from the Alexandria database"}, "values": {"refractive_index_at_long_wavelengths": 1.81, "electronic_permittivity": 3.28, "refractive_index_at_589_nm": 1.87, "refractive_index_at_589_nm_by_polarisation": {"across c": 1.89, "along c": 1.83}, "birefringence_at_long_wavelengths": 0.049, "birefringence_at_589_nm": 0.061, "abbe_number": null, "onset_of_direct_absorption_at_1_per_μm_eV": 2.81, "onset_above_band_gap_eV": 0.12, "onset_of_direct_absorption_at_10_per_μm_eV": 3.56, "direct_absorption_at_589_nm_per_μm": 0, "efficiency_of_an_ideal_solar_cell_0.5_μm_thick_by_direct_absorption_percent": 3.2}, "ground_state": {"method": "r²SCAN+rVV10", "program": "dft", "energy_above_hull_meV_per_atom": 45, "magnetic_order": "antiferromagnetic"}, "notes_on_the_results": {"notes": ["Every transition is moved up by 1.20 eV, which makes the least direct gap 2.71 eV, as in HSE06. That is also its band gap, to within 0.02 eV.", "The transition across r²SCAN+rVV10's least direct gap is forbidden or nearly so: its Kane energy 2|p|²/m is under 0.01 eV. No transition at that point up to 3.0 eV higher has a mean Kane energy of 1 eV.", "The polarisations' onsets lie close together: their spread, from where one reaches 1 per μm to where all do, is 0.04 eV.", "Up to 10 eV, the mean ε₂, smoothed by 0.1 eV, has 5 peaks, of which the lowest in energy and the most prominent are 0.80 at 3.6 eV, 2.9 at 4.4 eV, 3.1 at 6.2 eV and 3.2 at 8.0 eV.", "The mean index rises by 0.0536 from 656 to 486 nm, for an Abbe number of 16.2, which doesn't count, since the crystal absorbs at or near those wavelengths.", "Sunlight (AM1.5G) offers 4.1 mA/cm² above the band gap of 2.69 eV, of which a film 500 nm thick on a mirror, with no reflection at its front, absorbs 1.5. With only the radiative loss of a perfect absorber with that gap, a film's efficiency would be 3.2%."]}, "run_times": {"this_property": ["HSE06 single point with band energies (18 atoms, 32 k-points, bands at 2 k-points, spin-polarised): 96 s on 16 vCPUs (AMD EPYC).", "r²SCAN+rVV10 single point with independent-particle optics (18 atoms, 96 k-points, 188 bands, k·p interpolation between the k-points, spin-polarised): 50 s on 16 vCPUs (AMD EPYC).", "r²SCAN+rVV10 single point with independent-particle optics (18 atoms, 96 k-points, 1 k-point for the optics, 53 empty bands, spin-polarised): 35 s on 16 vCPUs (AMD EPYC).", "Together these used 48 vCPU-minutes."]}}